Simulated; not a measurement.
{"formula": "MgPdAuZn", "space_group": "Pmmm", "property": "electric field gradients and quadrupole couplings", "method": {"name": "r²SCAN", "program": "our DFT code", "known_error": "These runs use's own PAW data, which differ from the ground state's."}, "notes": ["The gradients are for atoms at rest. Vzz is the tensor's principal value of largest size. A coupling is the size of eQVzz/h, for the isotope's tabulated quadrupole moment Q (Stone, IAEA, INDC(NDS)-0833, 2021).", "Spin–orbit coupling is left out, which can move the gradients at and beside Au. In our tests it moved some heavy elements' by next to nothing, and Bi's in Bi₂Se₃ by over half."], "caution": "Some of these results are doubtful; see the notes after them.", "structure": {"cell": {"a": 3.508, "b": 4.214, "c": 4.204}, "sites": [["Mg", "1a", 0, 0, 0], ["Pd", "1d", 0.5, 0, 0.5], ["Au", "1f", 0.5, 0.5, 0], ["Zn", "1g", 0, 0.5, 0.5]], "relaxed_in": "r²SCAN", "starting_structure": "a calculated one from the Alexandria database"}, "values": {"sites": {"Mg": {"Vzz_1e21_V_per_m2": -0.5, "asymmetry": 0.51, "isotope": "25Mg", "quadrupole_coupling_size_MHz": 2.4, "highest_NQR_line_MHz": 0.689}, "Pd": {"Vzz_1e21_V_per_m2": 2.61, "asymmetry": 0.96, "isotope": "105Pd", "quadrupole_coupling_size_MHz": 41.6, "highest_NQR_line_MHz": 11.1}, "Au": {"Vzz_1e21_V_per_m2": 13.6, "asymmetry": 0.33, "Vzz_axis": "along a", "isotope": "197Au", "quadrupole_coupling_size_MHz": 180, "highest_NQR_line_MHz": 91.5}, "Zn": {"Vzz_1e21_V_per_m2": 0.68, "asymmetry": 0.82, "isotope": "67Zn", "quadrupole_coupling_size_MHz": 1.99, "highest_NQR_line_MHz": 0.543}}}, "ground_state": {"method": "r²SCAN", "program": "our DFT code", "energy_above_hull_meV_per_atom": 60, "magnetic_order": "none"}, "notes_on_the_results": {"notes": ["By Löwdin's projections in our DFT code, Au's d orbitals hold 9.79 electrons, and dxy + dx²−y² − (dxz + dyz)/2 − dz² is −0.02, with z along the axis of Vzz. These counts move charge from anions to cations, so they compare only between sites with like neighbours, and to about 0.03 electron. A positive imbalance makes Vzz more positive, but uneven p orbitals, which aren't counted, often outweigh it.", "The gradient at Pd is what is left of large parts that cancel. In our repeats of gradients over 0.3 × 10²¹ V/m² that passed our other checks, our DFT code's and VASP's sizes differed by over a quarter at 3 of 36 sites of Pd.", "The gradient at Au is less sure than the known error says. Those of linear gold(I) were 11 to 38% too small, and those of square-planar gold(III) up to 1.9 mm/s off, most of all where the measured one is near zero.", "At Mg, Pd and Zn, a coarser mesh of k-points may change the gradient by up to a quarter, or by 0.04 × 10²¹ V/m² where it is small.", "Where the asymmetry is near 1, Vzz's sign and axis say little."]}, "run_times": {"this_property": ["Our DFT code, r²SCAN single point with electric field gradients (4 atoms, 15,732 k-points): 3.2 min on 4 vCPUs (Intel Xeon).", "Our DFT code, r²SCAN single point with electric field gradients on a coarser k-mesh as a check (4 atoms, 6,188 k-points): 88 s on 4 vCPUs (Intel Xeon).", "Our DFT code, r²SCAN single point (4 atoms, 3,146 k-points): 47 s on 4 vCPUs (Intel Xeon).", "Together these used 22 vCPU-minutes."]}}